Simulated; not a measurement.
{"formula": "Tl2TiCl5", "space_group": "Pmmm", "property": "band gap", "method": {"name": "HSE06, without phonons or spin–orbit coupling, but for the values that name the coupling", "program": "dft", "known_error": "In our tests on 44 magnetic insulators of 3d metals, HSE06 missed the measured gap, mostly an edge of absorption, by 0.7 eV on average, and was usually too wide."}, "notes": ["Whether the gap is direct is judged in the zone of the magnetic cell, which is twice as large as the crystal's primitive cell and folds its bands.", "Excitations within a partly filled d shell can absorb light far below this gap.", "That is with the moments along c, and is only an estimate, since a magnet's band edges may be other states in the two methods.", "The remaining notes are on the crystal's structure and ground state.", "r²SCAN+U+rVV10 can choose the wrong magnetic order, or give one to a crystal that really has none.", "A U can give moments to a compound with one d electron that really has none, as it does the metal SrVO₃, and VO₂, whose ions really pair.", "With a U, an order of the d orbitals can distort a crystal far more than it really does."], "values": {"band_gap_eV": 2.57, "gap_type": "indirect, but nearly direct", "least_direct_gap_eV": 2.59, "band_gap_with_spin_orbit_eV": 2.57, "sizes_of_the_largest_moments_within_atomic_spheres_μB": {"Ti": 0.81}}, "structure": {"cell": {"a": 4.826, "b": 6.893, "c": 6.955}, "sites": [["Tl", "1a", 0, 0, 0], ["Tl", "1g", 0, 0.5, 0.5], ["Ti", "1d", 0.5, 0, 0.5], ["Cl", "1c", 0, 0, 0.5], ["Cl", "4v", 0.5, 0.2448, 0.2533]], "relaxed_in": "r²SCAN+U+rVV10 (U = 1.4 eV on Ti)", "starting_structure": "a calculated one, made by putting other elements into a structure from the Materials Project or the Crystallography Open Database and relaxing it with the learned potential PET-OMat"}, "ground_state": {"method": "r²SCAN+U+rVV10", "program": "dft", "energy_above_hull_meV_per_atom": 35, "band_gap_eV": 1.7, "band_gap_with_spin_orbit_eV": 1.7, "magnetic_order": "antiferromagnetic"}, "notes_on_the_results": {"notes": ["Spin–orbit coupling doesn't change the gap in r²SCAN+U+rVV10 on this structure, and so is taken not to change HSE06's.", "The remaining notes are on the crystal's structure and ground state.", "The crystal's structure is within 0.1 Å of space group P4/mmm.", "The crystal's relaxation began in space group P4/mmm with 8 atoms in the primitive cell, and didn't keep that symmetry."]}, "run_times": {"this_property": ["HSE06 single point with band energies (16 atoms, 3×3×3 k-mesh, bands at 4 k-points, spin-polarised): 43 s on 16 vCPUs (Intel Xeon)."]}}